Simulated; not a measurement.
{"formula": "Ta2VSe2S4", "space_group": "R3m", "property": "relaxed structure and formation energy", "method": {"name": "r²SCAN+rVV10", "program": "our DFT code", "known_error": "On layered crystals in our tests, it missed measured formation enthalpies by 0.08 eV per atom and volumes by 1.9% on average. Its competing phases and elements may have used any of our builds. Put on one zero, their energies agreed within 0.13 meV per atom in nine of ten, but about one magnetic run in fifty ended in another state."}, "notes": ["The values with spin–orbit coupling rest on a further run, with no atom moved and the spins started along c. All the others leave it out.", "The hull is built from a list of measured and predicted phases of these elements, in the same method. Most of those were relaxed by a learned potential and then loosely by DFT, which in a few left the potential's cell as it was.", "In our tests the cohesive energies of 22 transition metals missed by 0.4 eV per atom on average, and a compound carries its elements' errors in proportion.", "The states at the Fermi level are averaged over about 0.1 eV.", "A label such as Ta1 counts that element's sites, in the structure's order.", "The formation energy is relative to bcc Ta, bcc V, trigonal Se and orthorhombic S₈.", "Our list of phases has no other structure of this formula, so none was compared.", "Without a U, r²SCAN+rVV10 can turn an insulating sulfide or selenide with moments into a metal, as r²SCAN did GaV₄S₈ in our tests, though most such metals had no gap in HSE06 either.", "r²SCAN+rVV10 can give a metal moments that are too large, or that the real one lacks, and can choose the wrong order."], "caution": "Some of these results are doubtful; see the notes after them.", "structure": {"cell": {"a": 3.328, "c": 56.117}, "sites": [["Ta", "3a", 0, 0, 0], ["Ta", "3a", 0, 0, 0.4433], ["V", "3a", 0, 0, 0.2211], ["Se", "3a", 0, 0, 0.8596], ["Se", "3a", 0, 0, 0.9159], ["S", "3a", 0, 0, 0.0822], ["S", "3a", 0, 0, 0.1377], ["S", "3a", 0, 0, 0.3056], ["S", "3a", 0, 0, 0.361]], "relaxed_in": "r²SCAN+rVV10", "before_relaxation": {"source": "a calculated one from the Alexandria database", "space_group": "P3m1", "cell": {"a": 3.342, "c": 21.017}, "sites": [["Ta", "1a", 0, 0, 0], ["Ta", "1b", "1/3", "2/3", 0.3251], ["V", "1a", 0, 0, 0.6514], ["Se", "1b", "1/3", "2/3", 0.5752], ["Se", "1b", "1/3", "2/3", 0.7276], ["S", "1a", 0, 0, 0.2508], ["S", "1a", 0, 0, 0.3996], ["S", "1b", "1/3", "2/3", 0.0743], ["S", "1b", "1/3", "2/3", 0.9256]]}}, "values": {"formation_energy_eV_per_atom": -1.09, "energy_above_hull_meV_per_atom": 30, "cohesive_energy_eV_per_atom": 5.46, "band_gap_eV": 0.0, "states_at_fermi_level_per_eV_per_atom": 0.36, "unenhanced_sommerfeld_coefficient_mJ_per_K2_per_mol_of_atoms": 0.86, "density_g_per_cm3": 6.47, "volume_Å3_per_atom": 19.94, "magnetic_order": "ferromagnetic", "kind_of_order_is_decided_in_this_method": false, "net_moment_μB_per_formula_unit": 2.35, "formation_energy_with_spin_orbit_eV_per_atom": -1.087, "band_gap_with_spin_orbit_eV": 0.0, "states_at_fermi_level_with_spin_orbit_per_eV_per_atom": 0.39, "dimensions_of_bonding": 2, "is_polar": true, "nearest_neighbours_Å": {"Ta–S": 2.47, "V–Se": 2.49}, "neighbours": {"Ta1 and Ta2": "6 S at 2.47 Å and 6 Ta at 3.33 Å [TaS₆ trigonal prism]", "V": "6 Se at 2.49 Å and 6 V at 3.33 Å [VSe₆ trigonal prism]", "Se1 and Se2": "3 V at 2.49 Å", "S1, S2, S3 and S4": "3 Ta at 2.47 Å"}, "lowest_mixture_of_other_formulas": [{"formula": "Ta4VS8", "space_group": "P6_3/mmc", "share_of_atoms": 0.578, "formation_energy_eV_per_atom": -1.348, "structure_is_by_analogy": true}, {"formula": "TaSe3", "space_group": "P2_1/m", "share_of_atoms": 0.178, "formation_energy_eV_per_atom": -0.762, "structure_is_from": "the Materials Project"}, {"formula": "V3S4", "space_group": "C2/m", "share_of_atoms": 0.156, "formation_energy_eV_per_atom": -1.323, "structure_is_from": "the Materials Project"}, {"formula": "Se", "share_of_atoms": 0.089}], "energy_above_that_mixture_meV_per_atom": 30}, "repeats": [{"of": "relaxation and ground state", "report": ["VASP relaxed Ta₂VSe₂S₄ again in r²SCAN+rVV10, from our DFT code's structure but with its own starting spins, with VASP's own PAW files and energies of the elements. Our DFT code's values are in brackets.", "It has space group R3m, with a = 3.329 Å (3.328 Å), c = 56.160 Å (56.117 Å), and no atom shifted by more than 0.008 Å within the cell.", "Formation energy: −1.091 eV per atom (−1.090).", "Volume: 19.97 Å³ per atom (19.94).", "Gap: 0.00 eV (0.00).", "Net moment: 0.42 μB per formula unit (2.35).", "Largest site moment: 1.03 μB (1.04).", "Magnetism: undecided, since the lowest states are too close to rank with confidence. One has opposed spins and no net moment, and the results here are for another, which is ferrimagnetic, with a net moment of 0.42 μB per formula unit (μ₀M = 0.027 T). The moments within atomic spheres, whose radii are about 0.4 of each atom's shortest bond and so grow with it, are Ta2 0.32, Ta1 0.32, V −1.03, Se2 0.09, Se1 0.09 μB.", "No state is clearly lower than this one, of those found from seven collinear starts. On the structure relaxed from parallel spins, rougher runs with fewer k-points give the states these energies in meV per V, by the share of pairs that are opposed: none of V–V at 3.33 Å, all of Ta1–Ta2 at 6.45 Å, none of Ta2–V at 6.54 Å and none of Ta1–V at 6.59 Å, −37; 1/3 of V–V at 3.33 Å, none of Ta1–Ta2 at 6.45 Å, 2/3 of Ta2–V at 6.54 Å and all of Ta1–V at 6.59 Å (0.3 μB on only half of the Ta and 0.4 to 1.1 μB on V), −8.1; parallel on V with Ta2 and Ta1 opposed, 0. With each relaxed and with the full k-points, the best other state (none of V–V at 3.33 Å, none of Ta1–Ta2 at 6.45 Å, none of Ta2–V at 6.54 Å and all of Ta1–V at 6.59 Å) lies 3.6 meV per V lower. That is within these runs' error, and here the state that parallel spins led to is shown. The list leaves out further states, from +88 up.", "The rougher runs and the final ones disagree by far more than their k-points explain, so they probably reached different fillings of the orbitals. So the differences from parallel spins in the list aren't couplings of the spins and aren't counted as such, and the order is in doubt."], "run_times": {"this_calculation": ["The learned potential PET-OMat, finite-difference Hessian to precondition DFT's relaxation, 8 runs: from 8 s (9 atoms) to 19 s (36 atoms) on 4 vCPUs, summing to 99 s."]}}], "notes_on_the_results": {"notes": ["DFT reaches this structure both by itself and after a learned potential has taken the relaxation's first steps. No distortion of lower symmetry was looked for, except any that an order of spins or orbitals brings, so the crystal may be unstable against one.", "The crystal's relaxation began in space group P3m1 with 9 atoms in the primitive cell, and didn't keep that symmetry.", "Through its 6 S, each Ta shares edges with 6 Ta. Through its 6 Se, V shares edges with 6 V.", "The strongest bonds, judged by their lengths, form layers, and the shortest contact between those is S–S at 3.61 Å.", "The magnetic order is undecided, since the lowest states are too close to rank with confidence.", "The starting structure's symmetry leaves electrons in a partly filled degenerate level, so strains that split it were tried too, and led to this state."]}, "run_times": {"relaxation_and_ground_state": ["The learned potential PET-OMat, first guess at the structure, which DFT may not use (9 atoms): 27 s on 4 vCPUs (Intel Xeon).", "Our DFT code, r²SCAN+rVV10 single point, 5 runs (9 atoms): from 13 s (49 k-points, spin-polarised) to 28 s (200 k-points, spin-polarised, light settings) on 4 vCPUs (AMD EPYC), summing to 96 s.", "Our DFT code, r²SCAN+rVV10 single point, 17 runs (spin-polarised): from 10 s (9 atoms, 288 k-points, light settings) to 3.5 min (36 atoms, 72 k-points, light settings) on 16 vCPUs, summing to 20 min.", "Our DFT code, r²SCAN+rVV10 relaxation, 13 runs (spin-polarised): from 12 s (9 atoms, 144 k-points, 2 steps) to 4.1 min (36 atoms, 48 k-points, 10 steps) on 16 vCPUs (AMD EPYC), summing to 15 min.", "Our DFT code, r²SCAN+rVV10 single point with band energies, 3 runs (9 atoms, 512 k-points, spin-polarised): from 35 s (bands at 15 k-points) to 39 s (bands at 341 k-points) on 16 vCPUs (AMD EPYC), summing to 1.8 min.", "Our DFT code, r²SCAN+rVV10 single point with density of states (9 atoms, 144 k-points, 1,152-point k-mesh for the density of states, spin-polarised): 19 s on 16 vCPUs (AMD EPYC).", "Our DFT code, r²SCAN+rVV10+SOC single point with density of states (9 atoms, 144 k-points, 1,152-point k-mesh for the density of states): 6.9 min on 16 vCPUs (AMD EPYC).", "Together these used 12 vCPU-hours."]}}